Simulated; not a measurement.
{"formula": "RbMnF4·H2O", "space_group": "C2/c", "property": "lattice thermal conductivity", "of": {"temperature_K": 300}, "method": {"name": "the phonons' Boltzmann equation with three-phonon, four-phonon and isotope scattering but none by spins, and wave-like tunnelling between branches, on forces from r²SCAN+U", "program": "The DFT code, phono3py 4.13 and FourPhonon 1.3, with our own scripts for the force constants", "known_error": "In our tests near 300 K, some in PBEsol, crystals that were too anharmonic for this method or had imaginary modes came out at 0.3 to 4 times the measured value."}, "notes": ["The crystal is taken as perfectly ordered, and any mixing of its elements on one kind of site, as in a solid solution, would usually lower the conductivity, and greatly if their masses differ widely.", "The forces are those of the ferrimagnetic state that was calculated, at 0 K. Heat that the spins carry is left out, and so is their scattering of phonons. That scattering would lower the lattice's part, above all where the spins are disordered. In our test at 300 K, MnF₂, MnO and MnTe, and NiO and Fe₂O₃ with a U, came out at 0.7 to 1.4 times their measured conductivities, but Cr₂O₃ at 3.4 times.", "An element's sites are numbered in the order in which the structure lists them.", "Wavevectors q are in the reciprocal axes of the conventional cell.", "The remaining notes are on the crystal's structure and ground state.", "In our tests on five chlorides and bromides, the gap in r²SCAN with a U was up to 1.5 eV too narrow. We have tested no fluoride, whose gap may be several eV too narrow.", "r²SCAN+U can choose the wrong magnetic order, or give one to a crystal that really has none."], "caution": "Some of these results are doubtful; see the notes after them.", "values": {"conductivity_W_per_m_K": null}, "structure": {"cell": {"a": 13.771, "b": 6.502, "c": 10.484, "beta": 103.27}, "sites": [["Rb", "8f", 0.0787, 0.2409, 0.4355], ["Mn", "4c", 0.25, 0.25, 0], ["Mn", "4e", 0, 0.7459, 0.25], ["O", "8f", 0.2365, 0.3232, 0.198], ["H", "8f", 0.1819, 0.4174, 0.2008], ["H", "8f", 0.2039, 0.1127, 0.7486], ["F", "8f", 0.0701, 0.4578, 0.6853], ["F", "8f", 0.073, 0.0518, 0.6899], ["F", "8f", 0.1046, 0.2457, 0.9383], ["F", "8f", 0.2503, 0.0216, 0.5381]], "relaxed_in": "r²SCAN+U (U = 1.7 eV on Mn)", "starting_structure": "a calculated one from the Materials Project"}, "ground_state": {"method": "r²SCAN+U", "program": "dft", "energy_above_hull_meV_per_atom": 0, "magnetic_order": "ferrimagnetic"}, "notes_on_the_results": {"notes": ["The conductivity isn't settled, since the calculation gives its phonons a mean width of 12.7% of their frequencies, which is too wide for the method, whose limit is 8%. That width may be the method's error, since the crystal has stiff bonds, with phonons up to 3638 cm⁻¹, and where such bonds swing, as in a molecular ion, this method can overstate four-phonon scattering. Without four-phonon scattering, whose calculated rates are unsure once they are so high, the mean width would be 5.1%. The fitted force constants give no imaginary phonon.", "The solution itself came to 0.94 W/(m K), as a mean over directions. That and the figures below may be far off, and count as no values. In our tests, crystals that were too anharmonic mostly came out at 0.4 to 0.9 times their measured conductivities, but CuI at 4 times. The force constants were fitted to the forces in 70 randomly displaced supercells, with Born charges found by perturbation theory with PBEsol+U, on the crystal as relaxed in that, with a U of 3.9 eV on Mn.", "By direction, the solution came to 1.24 W/(m K) along a, 0.81 along b and 0.65 along c, and its principal values are 0.61, 0.81 and 1.40. The lowest lies 13° from c.", "The heat capacity is 2.38 MJ/(m³ K). In displacements as large as classical thermal motion's, the cubic forces are 21% of the harmonic ones. The strongest bonds set that figure, which says little of a loosely held atom. Over all the modes, most of which carry little heat, the phonons' widths are on average 12.7% of their frequencies, and would be 5.1% without four-phonon scattering. Four-phonon collisions make 34% of the scattering of those that carry the heat.", "Half of the heat is carried by phonons below 37 cm⁻¹, and nine tenths below 198, in a spectrum that reaches 3638 and whose widest gap runs from 1633 to 3522. Half is carried by free paths of over 3.9 nm, in modes that hold 0.70% of the heat capacity. Half is carried by phonons that are faster than 1.7 km/s, and half by those that live longer than 2.2 ps. These medians follow whichever modes still carry the heat, so more scattering can raise them. Those figures are of the mean over directions. In the worst one, half of the heat is carried by modes that hold 0.35% of the heat capacity, and the carriers' velocities have a median component that way of 1.3 km/s, and their lifetimes a median of 2.2 ps. In the best, those are 0.58%, 1.3 km/s and 1.9 ps.", "By frequency, in steps of 50 cm⁻¹ from zero, the shares of the heat are 68, 13, 7, 2, 2 and 4%, with 4% above 300. By branch, counted from the lowest at each wavevector, the first 6 carry 22, 20, 16, 3, 9 and 1%, and the other 102 together 29%.", "These are the 8 modes with the largest shares of the heat on this mesh of 126 wavevectors, each with its number of equivalent wavevectors, its frequency, speed and lifetime, and their joint share: branch 3 at q = (0, 1/7, 0), ×2, 23 cm⁻¹, 3.0 km/s, 9.7 ps, 6.0%; branch 5 at q = (0, 0, 1/3), ×2, 38 cm⁻¹, 3.5 km/s, 3.8 ps, 5.4%; branch 2 at q = (1/3, 1/7, 0), ×4, 23 cm⁻¹, 2.0 km/s, 7.9 ps, 4.4%; branch 3 at q = (1/3, 0, 0), ×2, 37 cm⁻¹, 3.6 km/s, 3.4 ps, 3.6%; branch 2 at q = (0, 1/7, 1/3), ×4, 28 cm⁻¹, 1.9 km/s, 4.3 ps, 2.7%; branch 1 at q = (1/3, 1/7, 0), ×4, 17 cm⁻¹, 1.8 km/s, 6.3 ps, 2.7%; branch 1 at q = (0, 1/7, 1/3), ×4, 22 cm⁻¹, 1.9 km/s, 3.3 ps, 2.1%; branch 2 at q = (0, 0, 1/3), ×2, 21 cm⁻¹, 1.9 km/s, 4.8 ps, 2.0%. The modes nearest Γ also stand for the longer waves that the mesh misses, so their shares, and those of the lowest frequencies, depend on the mesh. The four-phonon rates are sampled at random, so the lifetime and share of a mode that is scattered mostly that way can be far off.", "It would be 27% higher without four-phonon scattering, the same with one isotope of each element, and the same by relaxation times, which treat every collision as resisting the flow. Tunnelling between modes gives 68% of it, or 0.64 W/(m K), which is left out of the shares of the heat above. Our own correction for the longest sound waves, which phono3py's mesh samples poorly, gives 6% of the conductivity. In grains of 100 nm, whose walls scatter every phonon, it is 0.91 W/(m K), or 97% as much. That includes 0.64 W/(m K) of tunnelling, which was calculated again with the walls' scattering added to the modes' widths. Of the heat in those grains, tunnelling aside, half is carried below 38 cm⁻¹ and nine tenths below 215, and the lowest three branches carry 56%. With tunnelling, the conductivity within such a grain is 1.22 W/(m K) along a, 0.78 along b and 0.63 along c. Tunnelling isn't calculated again for the mean values without four-phonon scattering and with one isotope of each element, but is held at 0.64 W/(m K).", "By the fitted force constants, the lowest optical mode at Γ is 44 cm⁻¹, with 50% of its kinetic energy on Rb and 42% on F (18% on F3 and 11% on F4); and the lowest mode of the waves that double the cell, at q = (0, 0, 1/2), is 27 cm⁻¹, moving the atoms mostly along b, with 42% of its kinetic energy on Rb, 33% on F (10% on F1) and 18% on Mn (10% on Mn1). Under 40 cm⁻¹ the fit can be off by tens of cm⁻¹, and can hide a weak instability. A mode can be low because its atoms are heavy, so these shares needn't show which atom is held most loosely.", "At 300 K its phonons are strongly damped. Heat then also shifts their frequencies, which is left out, and can change the value by a third or more. The widths and the four-phonon share may be too high, and the conductivity too low, since the crystal has stiff bonds, with phonons up to 3638 cm⁻¹, and where such bonds swing, as in a molecular ion, this method can overstate four-phonon scattering. Hydrogen's zero-point motion is large, and its effect on the force constants is left out. In our test, r²SCAN gave LiH 1.5 times its measured conductivity, and NaH 3 times a pressed pellet's.", "A separate calculation of its harmonic spectrum, by frozen waves, found no imaginary mode at its own wavevectors.", "The remaining notes are on the crystal's structure and ground state.", "Its opposed Mn moments are equal, as in an antiferromagnet, and it counts as ferrimagnetic only because no symmetry relates their sites."]}, "run_times": {"this_property": ["Drawing of randomly displaced supercells: 5 s on 4 vCPUs (AMD EPYC).", "r²SCAN+U single point, 74 runs (spin-polarised): from 11 s (108 atoms, 2 k-points) to 1.7 min (180 atoms, 4 k-points) on 16 vCPUs, summing to 51 min.", "PBEsol+U single point, 2 runs (36 atoms, 24 k-points, spin-polarised): 23 to 25 s each on 4 vCPUs (AMD EPYC).", "PBEsol+U single point (36 atoms, 100 k-points, spin-polarised): 21 s on 16 vCPUs (AMD EPYC).", "PBEsol+U search for the lowest filling of the orbitals (36 atoms, 9 k-points, spin-polarised, light settings): 19 s on 4 vCPUs (AMD EPYC).", "PBEsol+U relaxation (36 atoms, 24 k-points, spin-polarised, 11 steps): 32 s on 16 vCPUs (AMD EPYC).", "PBEsol+U single point with band energies, 2 runs (36 atoms, 100 k-points, spin-polarised): 32 s (bands at 34 k-points) and 39 s (bands at 51 k-points) on 16 vCPUs (AMD EPYC).", "PBEsol+U DFPT permittivity and Born charges with their ground state (36 atoms, 30 k-points, further k-points of its own for the field's response, spin-polarised): 49 s on 16 vCPUs (AMD EPYC).", "phono3py and FourPhonon, phonon Boltzmann transport with three-phonon scattering and randomly sampled four-phonon processes, after a fit of force constants to given forces (36 atoms, 126 three-phonon q-points): 13 min on 16 vCPUs (AMD EPYC).", "Together these used 18 vCPU-hours."]}}